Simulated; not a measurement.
{"formula": "CaLaFeVO6", "space_group": "P1", "property": "relaxed structure and formation energy", "method": {"name": "r²SCAN+U (U = 2.5 eV on Fe and 1 eV on V)", "program": "dft", "known_error": "On oxides and halides with a U in our tests, it missed measured formation enthalpies by 0.03 eV per atom and volumes by 1% on average. Its competing phases and elements may have used any of our builds. Put on one zero, their energies agreed within 0.13 meV per atom in nine of ten, but about one magnetic run in fifty ended in another state."}, "notes": ["The hull is built from a list of measured and predicted phases of these elements, in the same method. Most of those were relaxed by a learned potential and then loosely by DFT, which in a few left the potential's cell as it was.", "The energies of the metals with a U, and of O₂, F₂ and Cl₂, each have a shift that is fitted to measured formation enthalpies.", "A label such as Ca1 counts that element's sites, in the structure's order.", "The formation energy is relative to fcc Ca, double hcp La, Fe's fitted energy, V's fitted energy and O₂'s fitted energy.", "The relaxed crystal is itself among the listed phases, one from the Materials Project.", "Its gap is called direct or indirect in the zone of the magnetic cell, which is twice as large as the crystal's primitive cell and folds its bands.", "In our tests on oxides, the gap in r²SCAN with a U missed measured ones by 0.5 eV on average, and was about as often too wide as too narrow.", "r²SCAN+U can choose the wrong magnetic order, or give one to a crystal that really has none."], "caution": "Some of these results are doubtful; see the notes after them.", "structure": {"cell": {"a": 5.442, "b": 5.438, "c": 12.292, "alpha": 102.56, "beta": 102.3, "gamma": 91.4}, "sites": [["Ca", "1a", 0, 0, 0], ["Ca", "1a", 0.3358, 0.3351, 0.6665], ["Ca", "1a", 0.6669, 0.6658, 0.3325], ["La", "1a", 0.1491, 0.1744, 0.3249], ["La", "1a", 0.4836, 0.5078, 0.991], ["La", "1a", 0.8187, 0.8437, 0.6579], ["Fe", "1a", 0.0733, 0.5882, 0.1599], ["Fe", "1a", 0.7407, 0.257, 0.4956], ["Fe", "1a", 0.9073, 0.4227, 0.8279], ["V", "1a", 0.2393, 0.7542, 0.4941], ["V", "1a", 0.4086, 0.9239, 0.8277], ["V", "1a", 0.572, 0.0874, 0.1616], ["O", "1a", 0.0316, 0.552, 0.9944], ["O", "1a", 0.06, 0.4907, 0.5235], ["O", "1a", 0.1198, 0.709, 0.8038], ["O", "1a", 0.1127, 0.632, 0.3301], ["O", "1a", 0.2028, 0.213, 0.8254], ["O", "1a", 0.282, 0.2916, 0.1594], ["O", "1a", 0.3649, 0.8875, 0.6623], ["O", "1a", 0.3918, 0.8215, 0.189], ["O", "1a", 0.4308, 0.0217, 0.4715], ["O", "1a", 0.4427, 0.9658, 0.9946], ["O", "1a", 0.5334, 0.5527, 0.4925], ["O", "1a", 0.6095, 0.6281, 0.8255], ["O", "1a", 0.6971, 0.2205, 0.326], ["O", "1a", 0.702, 0.1314, 0.8563], ["O", "1a", 0.7651, 0.3508, 0.1361], ["O", "1a", 0.7784, 0.2983, 0.6611], ["O", "1a", 0.8651, 0.8828, 0.1594], ["O", "1a", 0.9478, 0.9589, 0.4911]], "relaxed_in": "r²SCAN+U (U = 2.5 eV on Fe and 1 eV on V)", "before_relaxation": {"source": "a calculated one from the Materials Project", "space_group": "P1", "cell": {"a": 5.463, "b": 5.466, "c": 12.523, "alpha": 102.34, "beta": 102.36, "gamma": 90.93}, "sites": [["Ca", "1a", 0, 0, 0], ["Ca", "1a", 0.332, 0.3349, 0.6667], ["Ca", "1a", 0.666, 0.6709, 0.3345], ["La", "1a", 0.1554, 0.1829, 0.3297], ["La", "1a", 0.4906, 0.5162, 0.9973], ["La", "1a", 0.8238, 0.8514, 0.6639], ["Fe", "1a", 0.0761, 0.5938, 0.1648], ["Fe", "1a", 0.7443, 0.2617, 0.4988], ["Fe", "1a", 0.911, 0.4281, 0.8321], ["V", "1a", 0.243, 0.7608, 0.4985], ["V", "1a", 0.4115, 0.9286, 0.8325], ["V", "1a", 0.5767, 0.0948, 0.1662], ["O", "1a", 0.0047, 0.5431, 0.999], ["O", "1a", 0.0679, 0.4707, 0.5113], ["O", "1a", 0.1074, 0.7393, 0.8229], ["O", "1a", 0.1474, 0.6479, 0.3337], ["O", "1a", 0.2223, 0.2318, 0.8356], ["O", "1a", 0.2683, 0.2818, 0.1591], ["O", "1a", 0.339, 0.8777, 0.6667], ["O", "1a", 0.4005, 0.8046, 0.1792], ["O", "1a", 0.425, 0.0514, 0.4884], ["O", "1a", 0.4801, 0.9821, 0.9985], ["O", "1a", 0.5511, 0.5731, 0.5013], ["O", "1a", 0.596, 0.6231, 0.8251], ["O", "1a", 0.672, 0.2102, 0.3312], ["O", "1a", 0.7157, 0.1176, 0.8444], ["O", "1a", 0.7576, 0.3861, 0.1571], ["O", "1a", 0.8141, 0.3142, 0.6645], ["O", "1a", 0.8834, 0.905, 0.1692], ["O", "1a", 0.9367, 0.949, 0.4916]]}}, "values": {"formation_energy_eV_per_atom": -2.877, "energy_above_hull_meV_per_atom": 26, "band_gap_eV": 1.19, "gap_is_direct": false, "least_direct_gap_eV": 1.24, "density_g_per_cm3": 5.5, "volume_Å3_per_atom": 11.53, "magnetic_order": "antiferromagnetic", "kind_of_order_is_decided_in_this_method": true, "net_moment_μB_per_formula_unit": 0.0, "dimensions_of_bonding": 3, "is_polar": true, "nearest_neighbours_Å": {"V–O": 1.86, "Fe–O": 1.96, "Ca–O": 2.38, "La–O": 2.41}, "neighbours": {"Ca1, Ca2 and Ca3": "11 O (5 at 2.38 to 2.44 and 6 at 2.78 to 3.04 Å) [1 more O at 3.14 to 3.15 Å]", "La1 and La2": "11 O (5 at 2.41 to 2.50 and 6 at 2.80 to 2.99 Å) [1 more O at 3.11 Å]", "La3": "11 O at 2.41 to 2.98 Å [1 more O at 3.11 Å]", "Fe1, Fe2 and Fe3": "6 O at 1.96 to 2.05 Å [FeO₆ octahedron, angles 86 to 92°]", "V1, V2 and V3": "6 O at 1.86 to 2.00 Å [VO₆ octahedron]", "O1 and O16": "2 Fe at 1.96 to 1.98 Å (161° apart), 2 Ca (1 at 2.43 to 2.44 and 1 at 3.02 Å) and 2 La (1 at 2.48 to 2.49 and 1 at 2.98 Å)", "O2, O8 and O14": "1 V at 1.86 Å, 1 Fe at 2.04 to 2.05 Å (V–O–Fe 152°), 1 Ca at 2.38 Å and 2 La at 2.79 to 2.81 Å", "O3, O9 and O15": "1 V at 1.87 to 1.88 Å, 1 Fe at 2.02 to 2.03 Å (V–O–Fe 156°), 1 La at 2.41 Å and 2 Ca at 2.78 to 2.82 Å", "O4, O5, O6, O11, O12, O13, O17 and O18": "1 V at 1.94 to 1.97 Å, 1 Fe at 1.99 to 2.02 Å (V–O–Fe 159 to 161°), 2 Ca (1 at 2.42 to 2.44 and 1 at 3.01 to 3.04 Å) and 2 La (1 at 2.48 to 2.50 and 1 at 2.95 to 2.99 Å)", "O7 and O10": "2 V at 1.96 to 2.00 Å (160 to 161° apart), 2 Ca (1 at 2.43 and 1 at 3.02 Å) and 2 La (1 at 2.50 and 1 at 2.96 Å)"}, "shortest_distances_of_other_pairs_Å": {"Ca–Fe": 3.27, "Ca–V": 3.27, "La–Fe": 3.29, "La–V": 3.31, "Fe–V": 3.79, "Ca–La": 3.79, "Fe–Fe": 3.88, "V–V": 3.9}, "lowest_mixture_of_other_formulas": [{"formula": "LaFeO3", "space_group": "Pnma", "share_of_atoms": 0.395, "formation_energy_eV_per_atom": -2.848, "structure_is_from": "the Materials Project"}, {"formula": "Ca10V6O25", "space_group": "P-6", "share_of_atoms": 0.216, "formation_energy_eV_per_atom": -3.032, "structure_is_from": "the Materials Project"}, {"formula": "CaLaV2O6", "space_group": "Pmn2_1", "share_of_atoms": 0.21, "formation_energy_eV_per_atom": -3.116, "structure_is_by_analogy": true}, {"formula": "Ca3Fe2V3O12", "space_group": "I4_1/acd", "share_of_atoms": 0.175, "formation_energy_eV_per_atom": -2.671, "structure_is_by_analogy": true}, {"formula": "Fe", "share_of_atoms": 0.004}], "energy_above_that_mixture_meV_per_atom": 26}, "notes_on_the_results": {"notes": ["DFT reaches this structure both by itself and after a learned potential has taken the relaxation's first steps. No distortion of lower symmetry was looked for, except any that an order of spins or orbitals brings, so the crystal may be unstable against one.", "Through its 11 O, each Ca shares faces with 4 La, 3 Fe and 3 V, edges with 2 La, 1 Fe and 1 V, and corners with 10 Ca. Through its 11 O, each La shares faces with 4 Ca, 3 Fe and 3 V, edges with 2 Ca, 1 Fe and 1 V, and corners with 10 La. Through their 6 O, Fe1 and Fe2 each share faces with 3 Ca and 3 La, edges with 1 Ca and 1 La, and corners with 1 Fe (Fe–O–Fe 161°) and 5 V. Through its 6 O, Fe3 shares faces with 3 Ca and 3 La, edges with 1 Ca and 1 La, and corners with 2 Fe (Fe–O–Fe 161°) and 4 V. Through their 6 O, V1 and V3 each share faces with 3 Ca and 3 La, edges with 1 Ca and 1 La, and corners with 5 Fe and 1 V (V–O–V 160 to 161°). Through its 6 O, V2 shares faces with 3 Ca and 3 La, edges with 1 Ca and 1 La, and corners with 4 Fe and 2 V (V–O–V 160 to 161°).", "Another structure of this formula, one from the Materials Project in space group Pc, lies 5 meV per atom below the crystal, which counts as a tie, and has nearly the same volume.", "The lowest calculated mixture of competing phases rests on the fitted energy of Fe, with which that metal's compounds are usually off by 0.1 eV for each of its atoms, and seldom by over 0.3. Alloys and other metal-rich compounds of Fe are left out in r²SCAN+U, and one of them might lower the mixture.", "Occupations of the d shells' natural orbitals, out of 1 for each spin, with U = 2.5 eV on Fe and 1 eV on V: Fe1, majority 1.00 × 3, 0.99 × 2 and minority 0.27, 0.23, 0.13, 0.10 × 2; Fe2, majority 1.00 × 3, 0.99 × 2 and minority 0.27, 0.23, 0.13, 0.10 × 2; Fe3, majority 1.00 × 3, 0.99, 0.98 and minority 0.28, 0.23, 0.12, 0.10 × 2; V1, majority 0.97, 0.37, 0.29, 0.23, 0.22 and minority 0.32, 0.29, 0.19, 0.18, 0.13. Other sites are left out.", "The electrons with a U may settle in several states, and this is the lowest that a search found in this cell."]}, "run_times": {"relaxation_and_ground_state": ["The learned potential PET-OMat, first guess at the structure, which DFT may not use (30 atoms): 13 s on 4 vCPUs (AMD EPYC).", "r²SCAN+U single point, 80 runs: from 21 s (30 atoms, 60 k-points, light settings) to 4.2 min (60 atoms, 60 k-points, spin-polarised) on 16 vCPUs (AMD EPYC), summing to 81 min.", "r²SCAN+U search for the lowest filling of the orbitals, 2 runs (30 atoms, 9 k-points, spin-polarised, light settings): 7.7 to 8.4 min each on 4 vCPUs (AMD EPYC).", "r²SCAN+U search for the lowest filling of the orbitals (60 atoms, 4 k-points, spin-polarised, light settings): 38 s on 16 vCPUs (AMD EPYC).", "r²SCAN+U relaxation, 3 runs (spin-polarised, 6 steps): from 76 s (30 atoms, 32 k-points) to 2.4 min (30 atoms, 60 k-points) on 16 vCPUs (AMD EPYC), summing to 5.3 min.", "r²SCAN+U single point with band energies, 2 runs (60 atoms, 60 k-points, spin-polarised): 4.7 min (bands at 53 k-points) and 5.9 min (bands at 58 k-points) on 16 vCPUs (AMD EPYC).", "Together these used 27 vCPU-hours."]}}